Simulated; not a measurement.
{"formula": "CrRh2Te4", "space_group": "C2/m", "property": "core-level shift in X-ray photoemission", "of": {"line": "Te 3d", "reference": "NiTe₂, in space group 164"}, "method": {"name": "r²SCAN without spin–orbit coupling, with a core electron lifted to the Fermi level on one atom in a supercell of 42 atoms, and the valence electrons relaxed (ΔSCF). Our own script subtracts the reference crystal's result", "program": "VASP 6.6.1", "known_error": "Our only tests on magnets were ten lines of Fe, Co, Ni, NiO, Co₃Sn₂S₂, CuBi₂O₄ and VN (to which r²SCAN gives moments), of which divalent Cu's lay 1.5 eV below the measured one, and the others from 0.7 below to 0.4 above, while in ionic oxides without moments most lines were about 1 eV too high."}, "notes": ["The spins were started in the crystal's antiferromagnetic order. The reference, NiTe₂, is calculated with no moments allowed, so any shift includes what the moments themselves do.", "The sites of Te are numbered as the structure lists them, and a value without a site is the mean over its atoms.", "A positive shift is a higher binding energy than the reference's. The initial-state part is from the level's depth in the ground state, and the screening part is positive where the hole is screened less well than in the reference. Satellites, vibrations and surfaces are left out.", "The level's depth is from the crystal's own cell, and the screening part from two runs of the supercell with the same settings, with the hole and without. There the hole's atom is a species of its own, and the others may have softer PAW files.", "The reference was calculated at its measured structure.", "The remaining notes are on the crystal's structure and ground state.", "A non-collinear magnetic order, of which none was calculated, may be lower.", "r²SCAN can give a metal moments that are too large, or that the real one lacks, and can choose the wrong order."], "values": {"binding_energy_from_the_fermi_level_eV": 572.96, "binding_energy_shift_eV": 0.34, "initial_state_part_eV": 0.1, "screening_part_eV": 0.24, "binding_energy_from_the_fermi_level_by_site_eV": {"Te1": 573.01, "Te2": 572.91}, "binding_energy_shift_by_site_eV": {"Te1": 0.39, "Te2": 0.29}, "initial_state_part_by_site_eV": {"Te1": 0.14, "Te2": 0.05}, "screening_part_by_site_eV": {"Te1": 0.24, "Te2": 0.24}, "counted_from": "the Fermi level", "reference_counted_from": "the Fermi level"}, "structure": {"cell": {"a": 13.431, "b": 4.037, "c": 7.032, "beta": 120.96}, "sites": [["Cr", "2a", 0, 0, 0], ["Rh", "4i", 0.2529, 0, 0.2632], ["Te", "4i", 0.1334, 0, 0.4688], ["Te", "4i", 0.3666, 0, 0.0343]], "relaxed_in": "r²SCAN", "starting_structure": "a calculated one from the Materials Project"}, "ground_state": {"method": "r²SCAN", "program": "our DFT code", "energy_above_hull_meV_per_atom": 12, "magnetic_order": "antiferromagnetic"}, "run_times": {"this_property": ["VASP, r²SCAN ground state with its core levels, 2 runs: 87 s (3 atoms, 3,757 k-points) and 13 min (14 atoms, 288 k-points, spin-polarised) on 16 vCPUs.", "VASP, r²SCAN ΔSCF core-level binding energy from a ground state and a core-hole run, 3 runs: from 10 min (54 atoms, 25 k-points) to 21 min (42 atoms, 30 k-points, spin-polarised) on 16 vCPUs, summing to 47 min.", "Together these used 17 vCPU-hours.", "Its runs, timed or not, include those on its reference."]}}